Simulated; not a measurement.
{"formula": "PaSc2Fe2", "space_group": "Immm", "property": "optical response and colour of a metal", "method": {"name": "r²SCAN", "program": "dft", "known_error": "In our tests on 21 metals, its reflectance near 633 nm missed the measured one by 4 percentage points in the median, but by 19 to 28 in copper, TiN and AuAl₂, and in an earlier test by 38 in VN."}, "notes": ["The spectrum is that of independent particles, without local fields or spin–orbit coupling. The free electrons' damping isn't calculated, but taken as 0.1 eV. The transitions between bands are smeared by 0.1 eV, and their lifetimes, which would smooth peaks and dips, are left out.", "A reflectance is a flat surface's at normal incidence, and the colour is that of its mirror reflection in daylight. They and ε are means over polarisations. The film is free-standing and has that mean ε, and the sunlight is AM1.5G. The sphere is far smaller than the wavelength, and a value for a range is a mean over photon energy.", "Correlation, which makes the electrons of a narrow f band heavier, is left out, so the real plasma energies are probably lower. r²SCAN misplaces the f levels of Pa, so the transitions from or to them are unreliable.", "The lowest plasmon is taken as the first energy at which ε₁ rises through zero with an ε₂ under 2, or under 5 if that zero is sharp. The strongest peak of energy loss can lie far higher. Over 8 eV ε₁ often grazes zero, so the plasmon can be many eV wide, and another zero could have counted. Its energy hasn't been tested against measurement.", "The remaining notes are on the crystal's structure and ground state.", "Few compounds of Pa have been made, so a missing competing phase is likelier than usual.", "r²SCAN puts the magnetic metals Cr, Fe and Co too low in energy beside many of their compounds, so one that has been made can seem unstable, most of all where that element is among its competing phases.", "DFT can miss strong correlation in the 5f bands of protactinium, so the real states at the Fermi level may be quite different."], "values": {"unscreened_plasma_energy_of_free_electrons_eV": 3.16, "least_unscreened_plasma_energy_over_polarisations_eV": 1.48, "polarisation_of_plasmon_and_onset": "along a", "lowest_plasmon_eV": 16.16, "interband_onset_eV": null, "reflectance_percent": {"450 nm": 56, "550 nm": 59, "633 nm": 60, "650 nm": 60}, "permittivity_at_633_nm": {"ε1": 3.5, "ε2": 34}, "interband_ε2": {"0.5 eV": 51, "0.75 eV": 38, "1 eV": 31, "1.25 eV": 35, "1.5 eV": 39, "2 eV": 33, "3 eV": 22, "5 eV": 9.6}, "colour_CIELAB": {"L*": 81, "a*": 1, "b*": 3, "C*": 3}, "sunlight_absorbed_by_an_opaque_piece_percent": 41, "daylight_through_a_10_nm_film_percent": 15, "width_of_hyperbolic_range_eV": 0.0, "absorption_of_a_small_sphere_in_water_um2_per_um3": {"400 to 700 nm": 10, "700 to 1350 nm": 3.2}, "mean_interband_ε2_from_800_to_2500_nm": 37}, "structure": {"cell": {"a": 3.551, "b": 5.614, "c": 9.003}, "sites": [["Pa", "2a", 0, 0, 0], ["Sc", "4j", 0.5, 0, 0.302], ["Fe", "4h", 0, 0.2024, 0.5]], "relaxed_in": "r²SCAN", "starting_structure": "a calculated one from the Alexandria database"}, "ground_state": {"method": "r²SCAN", "program": "dft", "energy_above_hull_meV_per_atom": 61, "magnetic_order": "none"}, "notes_on_the_results": {"notes": ["The free electrons' plasma energy is 3.16 eV (4.1 along a, 3.2 along b and 1.5 along c). The plasmon is given for light polarised along a, where the crystal conducts best. That polarisation's ε₁ first rises through zero at 0.90 eV, but with an ε₂ of 31 that is too damped to count as a plasmon. The lowest zero that is sharp, or has little loss, is the plasmon at 16.16 eV.", "Up to 8 eV, the mean ε₂ of the transitions between bands has a local peak of 38 at 1.5 eV. For light polarised along a, the ε₂ of the transitions between bands is already over 1 at 0.3 eV, the lowest energy that is looked at, so no onset is given. A clear window, in which it stays under 1 just above the plasmon, is looked for only where the plasmon lies under 5 eV.", "At 633 nm, depending on the polarisation, it reflects 62% along a, 61% along b and 57% along c, a contrast of 6 points by the unrounded values.", "The absorption of a small sphere of it in water has no strong, clear peak between 0.5 and 5 eV, but rises to 53 μm² per μm³ by 5 eV. The sphere's plasmon needs ε₁ near −3.5 and a small ε₂.", "From 2.46 eV to 3.45 eV, ε₁ is negative for one polarisation and positive for another, and that is the widest of several such stretches. But to count as hyperbolic it has to be larger in size than ε₂ in both, and no such range is 0.05 eV wide. Within that stretch it comes nearest at 2.75 eV, where ε is −2.6 + 25i along a, −3.5 + 24i along b and 2.5 + 17i along c."]}, "run_times": {"this_property": ["r²SCAN single point with independent-particle optics (5 atoms, 640 k-points, 160-point k-mesh for the optics, 94 bands, k·p interpolation between the k-points): 63 s on 4 vCPUs (Intel Xeon)."]}}